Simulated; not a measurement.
{"formula": "CsEuMnO3", "space_group": "Cmcm", "property": "effective masses", "method": {"name": "r²SCAN+U without spin–orbit coupling or phonons, as the bare bands' conductivity masses, averaged over each edge's carriers at 300 K", "program": "The DFT code and BoltzTraP2 26.3.1"}, "notes": ["A carrier's mass is the harmonic mean over directions.", "The distance to the next band is the least at one k-point, among the states within 0.1 eV of the edge.", "The masses are averaged over magnetic domains.", "Spin–orbit coupling on its heavy atoms can change the masses markedly.", "The moments are held in their order, which a real crystal may have lost at 300 K. Another order, even of nearly the same energy, can halve or double a heavy mass.", "Values are capped at 50 mₑ. A heavier mass is only rough, and the interpolation's noise can make it far too light.", "These masses can depend strongly on the U, and with the same U two codes differed by a quarter in one of our tests. Real carriers in such a crystal may hop as small polarons, which are left out.", "The remaining notes are on the crystal's structure and ground state.", "r²SCAN puts Eu's filled 4f levels too high, which narrows the gap of a compound of divalent Eu or closes it, and its volume can be 5% too small. It also binds trivalent Eu too weakly, by about 0.6 eV for each Eu atom beyond its usual error, in our test against measurement.", "Beside the open 4f shell of trivalent Ce, Eu or Yb, the gap in r²SCAN+U usually opens at the 4f levels, and was 4 to 8 times too narrow in our tests on five oxides.", "r²SCAN+U can choose the wrong magnetic order, or give one to a crystal that really has none."], "caution": "Some of these results are doubtful; see the notes after them.", "values": {"electron_mass_mₑ": 14, "electron_masses_by_direction_mₑ": {"along c": 6.7, "along a": 19, "along b": "over 50"}, "electron_density_of_states_mass_mₑ": 11, "effective_density_of_conduction_states_at_300_K_per_cm3": 9.4e+20, "distance_to_the_next_conduction_band_of_its_spin_eV": 0.0, "hole_mass_mₑ": 5.0, "hole_masses_by_direction_mₑ": {"along b": 4.5, "along c": 4.9, "along a": 5.9}, "hole_density_of_states_mass_mₑ": 7.1, "effective_density_of_valence_states_at_300_K_per_cm3": 4.8e+20, "distance_to_the_next_valence_band_of_its_spin_eV": 0.0}, "structure": {"cell": {"a": 3.674, "b": 13.323, "c": 9.597}, "sites": [["Cs", "4c", 0, 0.2778, 0.25], ["Eu", "4a", 0, 0, 0], ["Mn", "4c", 0, 0.552, 0.25], ["O", "4c", 0, 0.9749, 0.25], ["O", "8f", 0, 0.3973, 0.5597]], "relaxed_in": "r²SCAN+U (U = 1.7 eV on Mn)", "starting_structure": "a calculated one from the Open Quantum Materials Database"}, "ground_state": {"method": "r²SCAN+U", "program": "dft", "energy_above_hull_meV_per_atom": 58, "magnetic_order": "antiferromagnetic"}, "notes_on_the_results": {"notes": ["Electrons: 6.68 mₑ along c, 18.7 along a and 78 along b, with a harmonic mean of 13.9. Their density-of-states mass, with all bands and valleys, is 11.2 mₑ. At the edge's own wavevector, the next band of its spin lies 0.06 eV higher. Among the states within 0.1 eV of the edge, that vertical distance falls to zero.", "The gap of these bands, 0.24 eV, is well under HSE06's, 1.66, but HSE06 can overstate the gaps of such compounds, so either may be the nearer.", "The real crystal may be a metal, without these band edges.", "The magnetic cell is twice as large as the crystal's primitive cell. That folds the bands, so the next band can be the same one, brought from another wavevector.", "The remaining notes are on the crystal's structure and ground state.", "Its Eu has a moment of about 6 μB, which marks it as trivalent, or nearly so. The real trivalent ion has no moment in its ground state, since its orbital moment, which is left out here, cancels its spin. r²SCAN+U also puts its one empty majority-spin 4f level at or just above the Fermi level, which closes any real gap or makes it far too narrow.", "In its magnetic order, a distortion shifts atoms by up to 0.02 Å, which is averaged out in the structure that is given."], "on_the_method": {"known_error": "We have no test on magnets or on bands as narrow as its electrons' and holes', whose masses depend strongly on the functional and the U, and whose real carriers often hop as small polarons."}}, "run_times": {"this_property": ["r²SCAN+U single point with band energies, 5 runs (24 atoms, 90 k-points, spin-polarised): from 40 s (bands at 32 k-points) to 3.7 min (bands at 320 k-points) on 16 vCPUs, summing to 10 min.", "BoltzTraP2, band interpolation and Boltzmann transport (24 atoms, 12 bands, 296 irreducible k-points): 4 s on 4 vCPUs (AMD EPYC).", "Together these used 2.7 vCPU-hours."]}}